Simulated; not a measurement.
{"formula": "Ti3SeBr4Cl3", "space_group": "P3", "property": "relaxed structure and formation energy", "method": {"name": "r²SCAN+U+rVV10 (U = 1.4 eV on Ti)", "program": "dft", "known_error": "On oxides and halides with a U in our tests, it missed measured formation enthalpies by 0.03 eV per atom and volumes by 2% on average. Its competing phases and elements may have used any of our builds. Put on one zero, their energies agreed within 0.13 meV per atom in nine of ten, but about one magnetic run in fifty ended in another state."}, "notes": ["A learned potential took the relaxation's first steps, and DFT finished it. No distortion of lower symmetry was looked for, except any that an order of spins or orbitals brings, so the crystal may be unstable against one.", "The hull is built from a list of measured and predicted phases of these elements, in the same method. Most of those were relaxed by a learned potential and then loosely by DFT, which in a few left the potential's cell as it was.", "The energies of the metals with a U, and of O₂, F₂ and Cl₂, each have a shift that is fitted to measured formation enthalpies.", "A label such as Br1 counts that element's sites, in the structure's order.", "Our list of phases has no other structure of this formula, so none was compared.", "In our tests on five chlorides and bromides, the gap in r²SCAN with a U was up to 1.5 eV too narrow.", "r²SCAN+U+rVV10 can choose the wrong magnetic order, or give one to a crystal that really has none.", "A U can give moments to a compound with one d electron that really has none, as it does the metal SrVO₃, and VO₂, whose ions really pair.", "With a U, an order of the d orbitals can distort a crystal far more than it really does."], "caution": "Some of these results are doubtful; see the notes after them.", "structure": {"cell": {"a": 7.323, "c": 6.097}, "sites": [["Ti", "3d", 0.1589, 0.3234, 0], ["Se", "1a", 0, 0, 0.7526], ["Br", "1b", "1/3", "2/3", 0.2661], ["Br", "3d", 0.3312, 0.1736, 0.2516], ["Cl", "3d", 0.0188, 0.5064, 0.7896]], "relaxed_in": "r²SCAN+U+rVV10 (U = 1.4 eV on Ti)", "before_relaxation": {"source": "a calculated one, made by putting other elements into a structure from the Materials Project or the Crystallography Open Database and relaxing it with the learned potential PET-OMat", "space_group": "P3m1", "cell": {"a": 7.198, "c": 6.619}, "sites": [["Ti", "3d", 0.1513, 0.8487, 0], ["Se", "1a", 0, 0, 0.2505], ["Br", "1b", "1/3", "2/3", 0.7674], ["Br", "3d", 0.8351, 0.1649, 0.7583], ["Cl", "3d", 0.4928, 0.5072, 0.1871]]}}, "values": {"formation_energy_eV_per_atom": -1.559, "energy_above_hull_meV_per_atom": 14, "band_gap_eV": 1.43, "gap_is_direct": false, "least_direct_gap_eV": 1.52, "density_g_per_cm3": 3.8, "volume_Å3_per_atom": 25.74, "magnetic_order": "ferromagnetic", "kind_of_order_is_decided_in_this_method": false, "net_moment_μB_per_formula_unit": 3.0, "dimensions_of_bonding": 2, "is_polar": true, "nearest_neighbours_Å": {"Ti–Cl": 2.42, "Ti–Se": 2.55, "Ti–Br": 2.56}, "neighbours": {"Ti": "2 Cl at 2.42 and 2.49 Å, 1 Se at 2.55 Å and 3 Br (1 at 2.56, 1 at 2.61 and 1 at 2.71 Å) [TiCl₂SeBr₃ octahedron, angles 85 to 94°]", "Se": "3 Ti at 2.55 Å", "Br1": "3 Ti at 2.71 Å", "Br2": "2 Ti at 2.56 and 2.61 Å (87° apart)", "Cl": "2 Ti at 2.42 and 2.49 Å (100° apart)"}, "shortest_distances_of_other_pairs_Å": {"Ti–Ti": 3.55}, "lowest_mixture_of_other_formulas": [{"formula": "TiBr3", "space_group": "P-1", "share_of_atoms": 0.485, "formation_energy_eV_per_atom": -1.432, "structure_is_from": "the Materials Project"}, {"formula": "TiCl3", "space_group": "P-1", "share_of_atoms": 0.364, "formation_energy_eV_per_atom": -1.898, "structure_is_from": "the Materials Project"}, {"formula": "Ti2Se3", "space_group": "P-31c", "share_of_atoms": 0.151, "formation_energy_eV_per_atom": -1.247, "structure_is_from": "the Materials Project"}], "energy_above_that_mixture_meV_per_atom": 14}, "notes_on_the_results": {"notes": ["The crystal's relaxation began in space group P3m1 with 11 atoms in the primitive cell, and didn't keep that symmetry.", "Through its 1 Se, 3 Br and 2 Cl, Ti shares edges with 4 Ti.", "The strongest bonds, judged by their lengths, form layers, and the shortest contact between those is Se–Br at 3.71 Å.", "The formation energy is relative to Ti's fitted energy, trigonal Se, solid Br₂ and Cl₂'s fitted energy.", "The magnetic order is undecided, since an order that lay near or below parallel spins in rougher runs has no final run on this structure.", "Occupations of the d shells' natural orbitals, out of 1 for each spin, with U = 1.4 eV on Ti: Ti, majority 0.96, 0.31, 0.25, 0.13, 0.11 and minority 0.26, 0.22, 0.09 × 2, 0.06.", "The electrons with a U may settle in several states, and this is the lowest that a search found in this cell. The orbitals with a U have less symmetry than the starting structure, and the atoms were free to follow.", "The band gap is indirect, from M to A. Both edges of the gap belong to the majority spin. The least direct gap within one spin lies at M."]}, "run_times": {"relaxation_and_ground_state": ["The learned potential PET-MAD, first guess at the structure, which DFT may not use (11 atoms): 14 s on 4 vCPUs (AMD EPYC).", "r²SCAN+U+rVV10 single point, 7 runs: from 11 s (11 atoms, 48 k-points, light settings) to 45 s (22 atoms, 24 k-points, spin-polarised, light settings) on 4 vCPUs (Intel Xeon), summing to 3.1 min.", "r²SCAN+U+rVV10 single point, 33 runs (spin-polarised): from 10 s (11 atoms, 48 k-points, light settings) to 48 s (22 atoms, 72 k-points, light settings) on 16 vCPUs, summing to 12 min.", "r²SCAN+U+rVV10 relaxation, 14 runs (spin-polarised): from 20 s (11 atoms, 150 k-points, 2 steps) to 17 min (44 atoms, 12 k-points, 24 steps) on 16 vCPUs, summing to 41 min.", "r²SCAN+U+rVV10 search for the lowest filling of the orbitals, 2 runs (spin-polarised, light settings): 4.4 min (11 atoms, 8 k-points) and 15 min (22 atoms, 6 k-points) on 4 vCPUs (Intel Xeon).", "r²SCAN+U+rVV10 single point with band energies, 2 runs (11 atoms, 150 k-points, spin-polarised): 46 s (bands at 148 k-points) and 49 s (bands at 67 k-points) on 16 vCPUs (Intel Xeon).", "Together these used 16 vCPU-hours."]}}